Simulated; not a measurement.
{"formula": "Mo2C", "space_group": "R-3m", "property": "phonon-limited electrical resistivity", "method": {"name": "Harmonic phonons and their coupling to the electrons by linear response in r²SCAN, without spin–orbit coupling, and then the Boltzmann equation, whose result our own script scales to the converged plasma energy", "program": "dft", "known_error": "In our tests it gave 0.35 to 1.6 times the measured resistivities of 37 compounds, and typically 0.85 times."}, "notes": ["The mesh of phonons stands for a supercell 12 Å wide. The electrons' smearing of 0.4 eV, with which the phonons were calculated, can hide a weak charge-density wave. For the sums over the Fermi surface, the phonons and their coupling were interpolated onto a much denser mesh.", "The resistivity that is given without an axis is the inverse of the conductivity's mean over directions, the mean free path is a mean too, and the plasma energy a root mean square.", "The wire is a square one along the best of three directions at right angles, whose walls scatter every electron diffusely. Wires in other directions may differ: in our two tests on cubic metals, they gave up to 7% more in NiAl, and about twice as much in ReO₃.", "The mean free path isn't scaled to the converged plasma energy, and its convergence with the mesh for the Fermi surface wasn't checked. With an eighth of the points on the mesh for the Fermi surface, the resistivity comes out within 1%, and the wire's differs by under 1%. The full mesh's density of states is within 3% of the converged one. The phonons' own mesh wasn't refined.", "In our tests on 20 superconductors, λ in r²SCAN was typically 1.5 times the value inferred from experiment."], "values": {"resistivity_300K_microohm_cm": 14, "resistivity_by_axis_300K_microohm_cm": {"a": 13, "c": 19}, "resistivity_rise_300K_percent_per_K": 0.41, "resistivity_77K_microohm_cm": 1.5, "resistivity_of_8nm_wire_along_best_of_three_axes_300K_microohm_cm": 22, "current_weighted_mean_free_path_300K_nm": 6.0, "drude_lifetime_300K_fs": 9.1, "electronic_thermal_conductivity_by_wiedemann_franz_300K_W_per_m_K": 51, "plasma_energy_eV": 6.1, "plasma_energy_by_axis_eV": {"a": 6.5, "c": 5.3}, "root_mean_square_fermi_speed_1e6_m_per_s": 0.61, "states_of_both_spins_at_fermi_level_per_eV_per_atom": 0.48, "electron_phonon_coupling_lambda": 0.51, "transport_electron_phonon_coupling": 0.52, "phonon_energy_below_which_half_of_the_transport_coupling_lies_meV": 23, "phonon_energy_below_which_half_of_the_resistivity_at_77K_lies_meV": 21}, "measured": ["Measured on Mo2C (Pbcn): electron–phonon coupling constant 0.51 (polycrystal, by McMillan's formula, inverted McMillan formula).", "Measured on Mo2C (hexagonal, P63/mmc): resistivity 57 μΩ cm.", "Measured on Mo2C (hexagonal, P63/mmc): resistivity 100 μΩ cm.", "Measured on Mo2C (hexagonal, P63/mmc): resistivity 41 μΩ cm (single crystal, along c, approximate, annealed at 2200 C for 4 h).", "Measured on Mo2C (hexagonal, P63/mmc): resistivity 71 μΩ cm.", "Measured on Mo2C (phase not stated): resistivity 57 μΩ cm.", "Measured on Mo2C (phase not stated): resistivity 97 μΩ cm."], "structure": {"cell": {"a": 2.979, "c": 14.483}, "sites": [["Mo", "6c", 0, 0, 0.2484], ["C", "3a", 0, 0, 0]], "relaxed_in": "r²SCAN", "starting_structure": "a calculated one from the Alexandria database"}, "ground_state": {"method": "r²SCAN", "program": "dft", "energy_above_hull_meV_per_atom": 69, "magnetic_order": "none"}, "notes_on_the_results": {"notes": ["In μΩ cm, the resistivity is 1207 times the transport coupling, λ_tr, over the square of the plasma energy in eV, times 0.87 for how fully 300 K excites the phonons, and times 0.98 for the rest: the current favours the states that scatter least, and the bands change within kT of the Fermi level. The rise with temperature and the value at 77 K are by Ziman's formula, which at 77 K lay 10 to 80% above the full Boltzmann equation in our tests.", "The remaining notes are on the crystal's structure and ground state.", "The crystal lies 69 meV per atom above another structure of this formula, one from the Materials Project in space group Pbcn."]}, "run_times": {"this_property": ["r²SCAN single point (3 atoms, 256 k-points): 6 s on 4 vCPUs (Intel Xeon).", "r²SCAN relaxation (3 atoms, 1,323 k-points, 4 steps): 9 s on 4 vCPUs (Intel Xeon).", "r²SCAN relaxation (3 atoms, 5,324 k-points, 4 steps): 13 s on 16 vCPUs (Intel Xeon).", "r²SCAN DFPT electron–phonon coupling with its ground state, Boltzmann resistivity and Eliashberg equations (3 atoms, 864 k-points, 32-point q-mesh, 16,384-point fine k- and q-mesh): 12 min on 16 vCPUs (Intel Xeon).", "Together these used 3.3 vCPU-hours."]}}